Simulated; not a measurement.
{"formula": "MgNiCoF6", "space_group": "P-31c", "property": "refractive index and optical absorption", "method": {"name": "r²SCAN+U by independent particles, moved to HSE06's gap, without excitons, local fields, phonons or spin–orbit coupling", "program": "dft", "known_error": "We have no test on magnets, and in our tests on 54 other crystals with direct gaps over 1.2 eV, it missed the refractive index measured below the gap by 3% on average."}, "notes": ["In a magnet one shift for all transitions is crude, and those within an ion's own shell, which colour many such crystals, are missing.", "The onsets share the error of HSE06's gap. In our tests on 44 magnetic insulators of 3d metals, HSE06 missed the measured gap, mostly an edge of absorption, by 0.7 eV on average, and was usually too wide.", "The remaining notes are on the crystal's structure and ground state.", "In our tests on five chlorides and bromides, the gap in r²SCAN with a U was up to 1.5 eV too narrow. We have tested no fluoride, whose gap may be several eV too narrow.", "r²SCAN+U can choose the wrong magnetic order, or give one to a crystal that really has none."], "structure": {"cell": {"a": 5.116, "c": 8.71}, "sites": [["Mg", "2c", "1/3", "2/3", 0.25], ["Ni", "2b", 0, 0, 0], ["Co", "2d", "2/3", "1/3", 0.25], ["F", "12i", 0.0091, 0.3363, 0.1285]], "relaxed_in": "r²SCAN+U (U = 2.4 eV on Ni and 2.3 eV on Co)", "starting_structure": "a calculated one from the Alexandria database"}, "values": {"refractive_index_at_long_wavelengths": 1.5, "electronic_permittivity": 2.26, "refractive_index_at_589_nm": 1.51, "refractive_index_at_589_nm_by_polarisation": {"across c": 1.52, "along c": 1.5}, "birefringence_at_long_wavelengths": 0.025, "birefringence_at_589_nm": 0.026, "abbe_number": 75, "onset_of_direct_absorption_at_1_per_μm_eV": 6.22, "onset_above_band_gap_eV": 1.0, "onset_of_direct_absorption_at_10_per_μm_eV": 6.35, "direct_absorption_at_589_nm_per_μm": 0, "efficiency_of_an_ideal_solar_cell_0.5_μm_thick_by_direct_absorption_percent": 0.0}, "ground_state": {"method": "r²SCAN+U", "program": "dft", "energy_above_hull_meV_per_atom": 40, "magnetic_order": "ferrimagnetic"}, "notes_on_the_results": {"notes": ["Every transition is moved up by 1.16 eV, which makes the least direct gap 5.22 eV, as in HSE06. That is also its band gap.", "The transition across r²SCAN+U's least direct gap, at Γ, is forbidden or nearly so: its Kane energy 2|p|²/m is under 0.01 eV. The first transition at that point whose mean Kane energy is 1 eV or more lies 3.00 eV higher.", "Direct absorption that is under 1 per μm, but can still matter in a thick piece, begins at the least direct gap of 5.22 eV.", "The polarisations' onsets lie close together: their spread, from where one reaches 1 per μm to where all do, is 0.02 eV.", "Up to 12 eV, the mean ε₂, smoothed, has peaks of 0.61 at 6.4 eV, 0.30 at 7.2 eV, 0.80 at 8.3 eV and 2.0 at 9.3 eV."]}, "run_times": {"this_property": ["HSE06 single point with band energies (18 atoms, 48 k-points, bands at 2 k-points, spin-polarised): 51 s on 16 vCPUs (AMD EPYC).", "r²SCAN+U single point with independent-particle optics, 2 runs (18 atoms, 320 k-points, spin-polarised): 32 s (1 k-point for the optics, 49 empty bands) and 8.1 min (67 empty bands) on 16 vCPUs (AMD EPYC).", "Together these used 2.5 vCPU-hours."]}}